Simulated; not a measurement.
{"material": "amorphous SiO₂/largely crystalline HfO₂ with an oxide layer of 50% Al and 50% Dy, at 3.6×10¹⁴ cations/cm²", "family": "thinner and thicker dipole layers between amorphous silica and largely crystalline hafnia", "design": {"dopant": "Al", "codopant": "Dy", "share": 50, "cations": 4}, "added_cations_1e14_per_cm2": {"Al": 1.81, "Dy": 1.81}, "method": "Learned potentials made this structure. NEP89 quenched the two films, and PET-MAD relaxed them, and then, with every mass set to 25 u, melted the middle of the stack at 5000 K, held it at 3200 K for 4.5 ps, cooled it to 1400 K in 9 ps and then to 100 K, and relaxed it. r²SCAN in our DFT code at 500 eV (PAW, Γ point, dipole correction) then relaxed it for up to 12 steps, towards 0.12 eV/Å. Atoms tagged 0 stayed where the potentials put them, and those tagged 2 moved as one body. The undoped stacks' and crystalline oxides' values were calculated beforehand in our DFT code, with the same PAW files. A threshold shift is the vacuum step of a blank, which is the same stack with a layer of HfO₂, less this stack's. The learned potential is poor for open 4f shells, so it melted Y in place of Dy, and only the DFT relaxation tells the two apart. There Dy is trivalent, with its 4f electrons held in the core, so their levels are left out of the gap. The blank's layer has as many cations as this one. What HSE06 adds to the blank is taken from a blank with eight. No cell was tested for whether bonds still join the silica to the hafnia.", "check_against_measurements": "At this dose the method failed its check. With La, Al and Y, mean shifts from the blank were 0.165 V off, where predicting no shift gives 0.166, though the three came out in the measured order. From the stack with no layer, which wasn't the check's zero, they were 0.05 V off. The measured values were interpolated or scaled from other doses, and the other elements and quantities are unchecked at this one. Measured with Al alone, in other stacks: +40 mV for each 10¹⁴/cm² (Suarez-Segovia et al., IEEE Electron Device Letters), and +0.12 V for 0.56 nm of its oxide (Zheng et al., IEEE Transactions on Electron Devices, 2022). Measured with Dy alone, in other stacks: about −0.25 V from a 1 nm cap, of which an unknown share reached the interface (Van Elshocht et al., Journal of Vacuum Science and Technology B 27, 209, 2009).", "limits": "There is no silicon channel, gate metal or fixed charge, and the layer was put at the interface by hand. The potentials have no explicit long-range electrostatics. PET-MAD's energies favour large dipoles more than r²SCAN's do, so it probably exaggerates differences between layers. The slab's free faces can set its gap. The melt's height is fixed by an assumed volume for each oxide, which the added thickness mostly repeats.", "note": "This is one small glass. Its step scatters from glass to glass by 0.6 to 1.2 V, depending on the layer, so only the mean of many is a prediction. A state's shares are as our DFT code divides it among the atoms, and another division would give other shares.", "caution": "Some of these results are doubtful; see the notes after them.", "zero_of_the_shifts": "The blank only adds HfO₂ to HfO₂, which should shift nothing, yet its vacuum step lies 0.21 ± 0.05 V from that of the stack with no layer, for an unknown cause. So the zero of these shifts is unsure by about that much, and those from the blank were mostly more negative than the measured ones. This layer's mean shift is negative from the blank and positive from the stack with no layer, so the calculation doesn't show which way it moves a threshold.", "threshold_shift_of_all_cells_V": {"mean": -0.112, "standard_error": 0.088, "cells": 124, "mean_from_the_stack_with_no_layer": 0.103}, "r2SCAN": {"vacuum_step_hafnia_less_silica_eV": -0.443, "slab_gap_eV": 4.217, "highest_filled_state_shares": {"O": 0.94, "Si": 0.0, "Hf": 0.06, "Al": 0.0, "Dy": 0.0}, "lowest_empty_state_shares": {"O": 0.62, "Si": 0.2, "Hf": 0.15, "Al": 0.02, "Dy": 0.02}, "threshold_shift_V": -1.432, "largest_force_left_eV_per_angstrom": 0.052, "dopants": {"Al": {"effective_coordination_number": 3.9, "oxygen_bond_angstrom": 1.763, "share_of_its_oxygens_on_Si": 0.5, "share_of_its_oxygens_on_Hf": 0.5}, "Dy": {"effective_coordination_number": 5.41, "oxygen_bond_angstrom": 2.274, "share_of_its_oxygens_on_Si": 0.18, "share_of_its_oxygens_on_Hf": 0.91}}, "Si_O_Si_bridges": 42, "oxygens_on_one_Si": 12, "O_O_bonds": 0}, "structure_from_the_learned_potentials": {"cell_angstrom": [10.5, 10.5, 28.0], "elements": "O Si Si Si O O O Si O O O Si Si O Si O Si Si Si O Si O O Si O O O Si Si O O O O O Si O O Si O O Si O O O O Si O O Si O O O O Si O Si O O O Si Si O O Si O O O O O O O O Hf O O Hf O O O O Hf O O Hf Hf O Hf O O O Hf O Hf O O O O O Hf O Hf O O O Hf O O Hf O O Hf Hf O O Hf O O O O Hf Hf O O O O Hf O Hf O O Hf O O O Hf O O O Hf O Hf O O Hf O O O Al Dy O O Dy Al O", "tags": "1110001111100100011011100101100111000101100000110010101100000111001000012121221112122112221111122121211122121111212222112211112222121122222211211111111111", "positions_angstrom": [[3.866, 1.389, 14.791], [5.624, 2.455, 10.619], [6.358, 7.41, 9.404], [1.159, 3.825, 6.205], [6.919, 7.622, 6.221], [6.469, 1.469, 6.442], [10.091, 4.275, 10.197], [9.604, 4.95, 11.588], [9.033, 6.498, 11.443], [7.429, 0.275, 11.326], [4.892, 10.106, 11.797], [8.874, 3.632, 6.531], [10.361, 4.846, 8.706], [6.861, 0.216, 13.818], [3.841, 4.795, 6.009], [1.033, 4.197, 7.792], [7.846, 0.888, 7.12], [8.087, 1.208, 10.173], [4.762, 10.04, 10.112], [4.77, 3.497, 5.61], [7.52, 6.106, 11.976], [9.702, 1.092, 10.174], [2.36, 9.509, 13.153], [8.081, 8.376, 7.105], [1.217, 0.791, 8.442], [1.264, 8.187, 15.022], [1.856, 8.238, 7.623], [2.73, 8.412, 14.296], [0.369, 0.04, 9.648], [8.982, 2.022, 6.824], [10.392, 9.069, 9.075], [8.086, 4.502, 12.245], [3.228, 6.908, 13.833], [6.944, 6.674, 13.357], [2.26, 1.358, 7.339], [3.602, 4.779, 7.608], [3.718, 9.927, 8.832], [6.195, 0.405, 12.403], [2.317, 4.683, 5.417], [7.242, 2.625, 10.372], [3.65, 0.148, 15.798], [7.567, 8.204, 8.664], [1.594, 2.268, 6.19], [10.159, 4.002, 5.579], [4.715, 6.122, 5.687], [6.066, 3.047, 6.493], [3.855, 4.155, 13.779], [5.494, 8.627, 9.968], [0.318, 7.854, 8.098], [0.245, 6.421, 8.872], [1.113, 10.169, 11.044], [8.157, 9.908, 6.564], [10.12, 9.999, 13.374], [4.162, 3.597, 8.551], [0.237, 4.816, 12.694], [3.35, 5.427, 14.653], [7.372, 3.883, 5.969], [3.384, 2.216, 8.152], [7.768, 0.681, 8.705], [3.17, 9.232, 7.456], [5.41, 7.195, 6.697], [4.514, 3.587, 10.179], [6.602, 6.391, 10.655], [0.859, 9.395, 12.478], [5.585, 6.609, 8.212], [2.811, 0.039, 6.563], [5.24, 1.079, 9.842], [9.612, 7.793, 6.978], [8.996, 4.578, 7.853], [4.389, 8.449, 6.765], [5.712, 3.369, 8.065], [10.048, 7.09, 16.914], [4.33, 0.107, 22.155], [3.92, 9.129, 15.167], [5.802, 0.108, 20.77], [6.259, 8.957, 16.838], [3.037, 8.865, 22.527], [8.322, 7.107, 20.575], [7.674, 8.718, 15.289], [2.005, 3.697, 16.891], [0.832, 8.725, 17.168], [8.326, 3.608, 20.576], [9.185, 6.042, 14.618], [4.33, 3.608, 22.157], [6.914, 5.361, 21.061], [4.926, 7.73, 17.618], [8.64, 7.044, 18.417], [5.797, 7.109, 20.767], [0.231, 1.857, 22.578], [0.23, 8.859, 22.58], [6.213, 1.957, 16.891], [1.941, 2.01, 18.887], [8.648, 3.638, 18.462], [7.217, 8.869, 18.598], [1.885, 5.319, 18.929], [3.077, 0.109, 20.569], [5.478, 8.857, 22.583], [9.756, 8.841, 18.668], [9.582, 3.608, 22.158], [6.26, 2.764, 14.953], [1.664, 5.362, 21.056], [4.823, 3.194, 17.527], [10.014, 10.296, 16.577], [4.389, 5.371, 18.767], [1.667, 1.86, 21.054], [0.546, 7.111, 20.765], [2.076, 6.985, 17.011], [6.917, 1.858, 21.063], [7.138, 1.887, 18.792], [9.686, 1.844, 18.464], [8.781, 10.49, 14.773], [0.478, 6.466, 13.855], [5.802, 3.609, 20.77], [9.752, 5.349, 18.714], [1.666, 8.86, 21.053], [0.551, 0.11, 20.764], [0.228, 5.359, 22.58], [5.475, 5.359, 22.583], [7.188, 5.426, 18.918], [3.118, 3.592, 18.524], [9.58, 7.109, 22.157], [8.328, 0.102, 20.577], [9.886, 3.847, 16.668], [1.957, 8.718, 18.858], [7.315, 3.808, 16.907], [8.709, 0.082, 18.412], [3.075, 3.61, 20.573], [9.585, 0.106, 22.156], [8.288, 5.361, 22.531], [8.291, 1.86, 22.532], [3.28, 7.119, 18.536], [3.035, 5.364, 22.526], [4.428, 5.564, 15.854], [2.187, 0.078, 16.482], [6.915, 8.858, 21.06], [3.07, 7.118, 20.571], [0.549, 3.611, 20.765], [3.038, 1.861, 22.526], [4.327, 7.11, 22.156], [5.478, 1.858, 22.583], [5.743, 5.276, 17.348], [4.962, 0.181, 16.833], [8.288, 8.858, 22.533], [0.772, 5.344, 17.18], [7.499, 0.296, 16.731], [1.709, 5.335, 15.007], [9.255, 1.879, 14.866], [4.768, 2.686, 14.01], [8.422, 3.764, 14.875], [7.182, 6.694, 16.604], [5.514, 2.061, 12.286], [0.773, 1.857, 16.938], [7.757, 7.029, 14.903], [0.639, 7.79, 12.384]]}, "structure_after_r2SCAN": {"cell_angstrom": [10.5, 10.5, 28.0], "elements": "O Si Si Si O O O Si O O O Si Si O Si O Si Si Si O Si O O Si O O O Si Si O O O O O Si O O Si O O Si O O O O Si O O Si O O O O Si O Si O O O Si Si O O Si O O O O O O O O Hf O O Hf O O O O Hf O O Hf Hf O Hf O O O Hf O Hf O O O O O Hf O Hf O O O Hf O O Hf O O Hf Hf O O Hf O O O O Hf Hf O O O O Hf O Hf O O Hf O O O Hf O O O Hf O Hf O O Hf O O O Al Dy O O Dy Al O", "tags": "1110001111100100011011100101100111000101100000110010101100000111001000012121221112122112221111122121211122121111212222112211112222121122222211211111111111", "positions_angstrom": [[4.112, 1.666, 14.611], [5.682, 2.479, 10.531], [6.356, 7.419, 9.394], [1.159, 3.825, 6.205], [6.919, 7.622, 6.221], [6.469, 1.469, 6.442], [10.149, 4.246, 10.18], [9.734, 5.024, 11.534], [9.156, 6.557, 11.306], [7.506, 0.328, 11.318], [4.991, 10.162, 11.764], [8.874, 3.632, 6.531], [10.361, 4.846, 8.706], [6.936, 0.352, 13.806], [3.841, 4.795, 6.009], [1.033, 4.197, 7.792], [7.846, 0.888, 7.12], [8.131, 1.245, 10.146], [4.793, 10.065, 10.094], [4.77, 3.497, 5.61], [7.655, 6.189, 11.889], [9.737, 1.109, 10.144], [2.625, 9.664, 12.882], [8.081, 8.376, 7.105], [1.217, 0.791, 8.442], [1.632, 8.354, 14.732], [1.856, 8.238, 7.623], [3.101, 8.612, 14.018], [0.378, 0.051, 9.607], [8.982, 2.022, 6.824], [10.392, 9.069, 9.075], [8.225, 4.595, 12.21], [3.684, 7.152, 13.556], [7.133, 6.819, 13.255], [2.26, 1.358, 7.339], [3.602, 4.779, 7.608], [3.718, 9.927, 8.832], [6.272, 0.476, 12.387], [2.317, 4.683, 5.417], [7.3, 2.673, 10.289], [3.992, 0.371, 15.562], [7.567, 8.204, 8.664], [1.594, 2.268, 6.19], [10.159, 4.002, 5.579], [4.715, 6.122, 5.687], [6.066, 3.047, 6.493], [4.224, 4.409, 13.469], [5.489, 8.627, 9.96], [0.318, 7.854, 8.098], [0.245, 6.421, 8.872], [1.275, 10.263, 10.898], [8.157, 9.908, 6.564], [10.358, 10.049, 13.188], [4.162, 3.597, 8.551], [0.396, 4.91, 12.603], [3.755, 5.677, 14.361], [7.372, 3.883, 5.969], [3.384, 2.216, 8.152], [7.768, 0.681, 8.705], [3.17, 9.232, 7.456], [5.41, 7.195, 6.697], [4.532, 3.598, 10.16], [6.674, 6.393, 10.612], [1.101, 9.474, 12.307], [5.585, 6.609, 8.212], [2.811, 0.039, 6.563], [5.289, 1.093, 9.777], [9.612, 7.793, 6.978], [8.996, 4.578, 7.853], [4.389, 8.449, 6.765], [5.712, 3.369, 8.065], [10.43, 7.309, 16.59], [4.754, 0.351, 21.836], [4.264, 9.393, 14.862], [6.226, 0.352, 20.451], [6.621, 9.218, 16.567], [3.461, 9.109, 22.208], [8.746, 7.35, 20.257], [8.035, 8.913, 15.05], [2.415, 3.944, 16.574], [1.217, 8.957, 16.867], [8.75, 3.851, 20.258], [9.469, 6.26, 14.385], [4.754, 3.852, 21.839], [7.338, 5.604, 20.743], [5.275, 8.025, 17.308], [9.029, 7.268, 18.107], [6.221, 7.353, 20.449], [0.655, 2.101, 22.259], [0.654, 9.103, 22.262], [6.59, 2.181, 16.598], [2.353, 2.251, 18.556], [9.057, 3.854, 18.153], [7.608, 9.119, 18.313], [2.283, 5.558, 18.618], [3.501, 0.353, 20.25], [5.902, 9.1, 22.264], [10.152, 9.072, 18.341], [10.006, 3.851, 21.839], [6.571, 3.023, 14.69], [2.088, 5.606, 20.737], [5.225, 3.418, 17.261], [10.374, 10.544, 16.26], [4.788, 5.618, 18.459], [2.091, 2.104, 20.736], [0.97, 7.355, 20.446], [2.464, 7.207, 16.699], [7.341, 2.102, 20.744], [7.552, 2.135, 18.483], [10.102, 2.067, 18.16], [9.077, 10.701, 14.568], [0.767, 6.636, 13.658], [6.226, 3.853, 20.452], [10.154, 5.575, 18.393], [2.09, 9.104, 20.735], [0.975, 0.354, 20.446], [0.653, 5.603, 22.262], [5.899, 5.603, 22.265], [7.6, 5.634, 18.617], [3.514, 3.844, 18.214], [10.004, 7.352, 21.839], [8.752, 0.346, 20.258], [10.288, 4.043, 16.347], [2.349, 8.948, 18.541], [7.712, 4.018, 16.61], [9.108, 0.315, 18.124], [3.499, 3.854, 20.255], [10.009, 0.35, 21.838], [8.712, 5.604, 22.212], [8.715, 2.104, 22.214], [3.666, 7.36, 18.219], [3.459, 5.608, 22.208], [4.822, 5.776, 15.573], [2.532, 0.244, 16.24], [7.34, 9.102, 20.742], [3.494, 7.362, 20.253], [0.974, 3.854, 20.446], [3.462, 2.105, 22.208], [4.751, 7.354, 21.837], [5.903, 2.102, 22.265], [6.143, 5.464, 17.072], [5.314, 0.428, 16.57], [8.712, 9.102, 22.215], [1.16, 5.567, 16.89], [7.876, 0.533, 16.457], [2.113, 5.57, 14.695], [9.509, 2.079, 14.456], [5.051, 2.92, 13.815], [8.74, 3.983, 14.587], [7.549, 6.92, 16.39], [5.621, 2.121, 12.183], [1.192, 2.096, 16.658], [8.065, 7.232, 14.701], [0.917, 7.87, 12.134]]}, "notes_on_the_results": {"known_limit": "Where our DFT code holds a lanthanide's 4f shell in the core, it uses pslibrary's PAW files with an added f projector. That projector was set by agreement with VASP, so a repeat in VASP isn't wholly independent. "}, "run_times": ["melt and quench of 2 cells with the learned potential PET-MAD, 64 runs (154 atoms): 1,965 to 4,939 s each on 4 vCPUs (AMD EPYC, Intel Xeon).", "r²SCAN relaxation in our DFT code, 126 runs (154 atoms): 100 to 594 s each on 16 vCPUs (AMD EPYC, Intel Xeon).", "HSE06 single point in our DFT code, 4 runs (154 atoms): 413 to 609 s each on 16 vCPUs (AMD EPYC)."]}